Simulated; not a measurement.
{"formula": "Sr2ScGaO5", "space_group": "Ima2", "property": "surface energy and band edges", "of": {"face": "(1 0 1)", "terminations": ["Sc, with O at 0.54 Å beneath it as cut", "Sr, with O at 0.32 Å beneath it as cut"]}, "method": {"name": "r²SCAN on a slab", "program": "dft"}, "notes": ["The cut breaks 16.7 Sr–O (2.62 to 3.06 Å), 6.3 Sc–O (2.07 to 2.22 Å) and 2.1 Ga–O (1.90 Å) bonds per nm², for the two new faces together.", "The slab's two sides differ, so its energy and stress are their means, and any pair of numbers is in the order of the terminations.", "The slab is bare and stoichiometric. A learned potential (PET-OMat) chose its cut.", "The remaining notes are on the crystal's structure and ground state.", "The gap in r²SCAN is typically 20 to 30% too narrow, by our tests."], "caution": "Some of these results are doubtful; see the notes after them.", "values": {"mean_surface_energy_J_per_m2": null, "ionisation_energy_eV": null, "electron_affinity_eV": null}, "structure": {"cell": {"a": 15.112, "b": 5.925, "c": 5.697}, "sites": [["Sr", "8c", 0.1116, 0.0205, 0], ["Sc", "4a", 0, 0, 0.4937], ["Ga", "4b", 0.25, 0.5722, 0.0238], ["O", "4b", 0.25, 0.6592, 0.3447], ["O", "8c", 0.012, 0.7465, 0.2459], ["O", "8c", 0.1441, 0.0663, 0.4721]], "relaxed_in": "r²SCAN", "starting_structure": "a calculated one from the Materials Project", "slab": {"atoms": 54, "thickness_A": 16.0, "surface_cell": {"a": 5.92, "b": 8.6, "gamma": 110.1}}}, "ground_state": {"method": "r²SCAN", "program": "dft", "energy_above_hull_meV_per_atom": 0, "magnetic_order": "none"}, "notes_on_the_results": {"notes": ["As cut, the slab has an electric field inside, from a polar cut or from charge that passes between its sides, and it wasn't relaxed. Another termination of this face needn't have one. Such a field tilts a slab's levels, and makes its energy depend on its thickness. So its figures are unreliable, and none is given as a value."], "on_the_method": {"known_error": "None applies, since it gives no value."}}, "run_times": {"this_property": ["The learned potential PET-OMat, first guess at the structure, which DFT may not use (18 atoms): 13 s on 4 vCPUs (AMD EPYC).", "The learned potential PET-OMat, screening and relaxations of candidate slabs, 6 runs (at most 128 atoms): from 2.3 min (1 face) to 5.3 min (12 faces) on 16 vCPUs, summing to 18 min.", "r²SCAN single point, 17 runs: from 13 s (36 atoms, 30 k-points) to 9.1 min (108 atoms, 35 k-points, cell with vacuum) on 16 vCPUs (AMD EPYC), summing to 33 min.", "r²SCAN single point, 6 runs (18 atoms): from 15 s (4×4×4 k-mesh) to 2.1 min (784 k-points) on 4 vCPUs, summing to 4.0 min.", "r²SCAN relaxation in a fixed cell, 2 runs (4 k-points, cell with vacuum): 54 s (72 atoms, 6 steps) and 96 s (108 atoms, 7 steps) on 16 vCPUs (AMD EPYC).", "r²SCAN single point with band energies (108 atoms, 6 k-points, bands at 17 k-points, cell with vacuum): 2.9 min on 16 vCPUs (AMD EPYC).", "r²SCAN single point with band energies, 2 runs (18 atoms, 32 k-points, bands at 1 k-point): 21 to 22 s each on 4 vCPUs (Intel Xeon).", "HSE06 single point (18 atoms, 32 k-points): 29 s on 16 vCPUs (AMD EPYC).", "HSE06 single point (72 atoms, 4 k-points, cell with vacuum): 52 min on 16 vCPUs (AMD EPYC).", "Together these used 29 vCPU-hours.", "These runs were for 6 cuts of its faces together."]}}